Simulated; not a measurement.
{"material": "HfO2 with Fe on 18.8% of the cation sites and compensating vacancies on 4.69% of the O sites, stress-free", "series": ["HfO2 with 6 X on cation sites and 3 anion vacancies, in a cell of 32 formula units, stress-free: the element X changes", "Fluorite oxides with 6 Fe on cation sites and 3 anion vacancies, in a cell of 32 formula units, stress-free: the host changes", "HfO2 with 2n Fe on cation sites and n anion vacancies, in a cell of 32 formula units, stress-free: the number n changes"], "method": "Plane-wave PAW DFT in our DFT code, with static nuclei, in a neutral periodic cell of 32 formula units, Hf26Fe6O61. Structures were searched with the learned potential PET-MAD, which also proposed the steps, and relaxed on r²SCAN+rVV10's forces at the k-point (¼, ¼, ¼). Values in r²SCAN, PBEsol and LDA are each relaxed again in that functional, on its own lattice, and HSE06's are single points on the r²SCAN+rVV10 structures. Energies, gaps and charges are taken on four k-points that include Γ, after a search for lower electronic states, which also tries spin in the main method, and in the others if the gap is narrow. A gap is between the last filled and the first empty level there, a defect's included. The smooth cutoff is centred at 570 eV, or 510 eV in HSE06. The cell's edges are free and its angles held, but for the monoclinic phase's own. The polar phase's long axis is a, its polar and spacer layers alternate along b, and its polar axis is c. Space groups are those of the pure oxides. Each phase was tested for a plateau by relaxing its atoms further, towards 0.001 eV/Å, and then its cell if they moved, and any fall of over 0.5 meV per formula unit was kept. The cations are in one fixed quasi-random arrangement. The moments of Fe start high and parallel, and there is no Hubbard U. The search for lower states seldom changes that order, though opposed moments can lie lower, and by unlike amounts in different structures. Coordinations are Hoppe's effective ones, with their weighted bond lengths. PET-MAD tried each compensating vacancy or guest anion on each site in turn, separately in each stress-free phase. With several such vacancies that reaches only a few of their arrangements, so a phase's lowest one may lie several to tens of meV per formula unit under the one that is given. The search for the tetragonal phase leans against forms in which Hf and Zr lose their eighth bond, and of two searches for a sevenfold phase, one that keeps it whole is preferred to one that half collapses. Two cells' levels are lined up by the mean electrostatic potential at their O atoms. There is no vibrational, surface or interface energy.", "known_errors": ["The checks against measurements give mean differences, for r²SCAN+rVV10 unless another method is named. Our marks were set beforehand. A value's is in brackets, and changes between compositions or stresses have to be within 50% of their size, with 80% going the right way.", "The polar phase's lattice constants, against measured ones of HfO2 with Ce, Y or Zr and of ZrO2: 0.6% off on 16 values (mark 1%). This met our marks.", "The HSE06 gap, against a film of Hf0.5Zr0.5O2: 6% too high on 1 value (mark 10%). This met our marks.", "The tetragonal phase's energy over the monoclinic's at 0 K, against the heats of that change in hot HfO2 and ZrO2: 28% too high on 2 values (mark 30%); the change is 98% off. This missed our marks.", "Whether the dopants with which one lab found a high remanent polarisation (Y, La, Sr, Ba, Nd, Sm and Er) favour polar over monoclinic HfO2, at 6.25%, more than those with a low one (Al, Ga, In, Mg, Co and Ni): 42 of 42 pairs go the right way. This met our marks. The order within either group wasn't tested.", "Which way HfO2's phases move with more Y, Sr, Ba, Mg or Ce, against experiment: 5 of 6 go the right way. This met our marks. The wrong one is Mg's.", "Other dopants weren't checked, nor the effects of vacancies or strain.", "VASP's r²SCAN+rVV10 differs by 6% on 23 energies (of 36 meV per formula unit on average).", "In undoped crystals, on 33 energies (of 47 meV per formula unit on average), the differences from the RPA are 6% for r²SCAN+rVV10, 33% for r²SCAN, 13% for PBEsol, 35% for LDA and 50% for HSE06.", "A doped cell's stress-free phases are searched twice, the second time harder. So a lower form may remain.", "Another quasi-random arrangement of the dopants changed 84 energies between phases by 24% on average, and 28 meV per formula unit at most."], "doubts": ["Some of these results are doubtful; see the notes after them."], "energy_over_the_polar_phase_meV_per_formula_unit": {"monoclinic (P2₁/c)": {"r²SCAN+rVV10": -53.8, "r²SCAN": -70.1, "PBEsol": -67.7, "LDA": -57.7, "HSE06": -81.9, "methods_agree_on_the_sign": "yes"}, "antipolar orthorhombic (Pbca)": {"r²SCAN+rVV10": -9.6, "r²SCAN": -6.9, "PBEsol": -9.3, "LDA": -11.2, "HSE06": -4.3, "methods_agree_on_the_sign": "yes"}, "tetragonal (P4₂/nmc)": {"r²SCAN+rVV10": -19.4, "r²SCAN": -17.7, "PBEsol": -20.1, "LDA": -26.8, "HSE06": -20.1, "methods_agree_on_the_sign": "yes"}, "non-polar orthorhombic (Pbcn)": {"r²SCAN+rVV10": 45.8, "r²SCAN": 5.6, "PBEsol": 35.1, "HSE06": -17.3, "methods_agree_on_the_sign": "no among these, but there is no value in LDA"}}, "lowest_of_these": {"r²SCAN+rVV10": "monoclinic", "r²SCAN": "monoclinic", "PBEsol": "monoclinic", "LDA": "monoclinic", "HSE06": "monoclinic"}, "r²SCAN+rVV10_over_the_polar_phase_in_two_other_quasi_random_arrangements_searched_once_meV_per_formula_unit": [{"monoclinic": -66.5, "antipolar": -31.0, "tetragonal": -26.2, "Pbcn": 28.5}, {"monoclinic": -1.7, "antipolar": 17.4, "tetragonal": 2.7, "Pbcn": 78.1}], "changes": {"from": "HfO2, stress-free", "the monoclinic (P2₁/c) phase's energy over the polar phase's, in meV per formula unit": {"r²SCAN+rVV10": -9.6, "r²SCAN": -8.4, "PBEsol": -6.9, "LDA": -8.1, "HSE06": -12.6, "methods_agree_on_the_sign": "yes"}, "the antipolar orthorhombic (Pbca) phase's energy over the polar phase's, in meV per formula unit": {"r²SCAN+rVV10": 10.2, "r²SCAN": 9.1, "PBEsol": 7.4, "LDA": 7.4, "HSE06": 9.1, "methods_agree_on_the_sign": "yes"}, "the tetragonal (P4₂/nmc) phase's energy over the polar phase's, in meV per formula unit": {"r²SCAN+rVV10": -100.7, "r²SCAN": -100.4, "PBEsol": -95.4, "LDA": -95.1, "HSE06": -97.3, "methods_agree_on_the_sign": "yes"}, "the non-polar orthorhombic (Pbcn) phase's energy over the polar phase's, in meV per formula unit": {"r²SCAN+rVV10": -20.1, "r²SCAN": -14.8, "PBEsol": -27.5, "HSE06": -13.2, "methods_agree_on_the_sign": "yes among these, but there is no value in LDA"}, "the polar phase's gap, in eV": {"r²SCAN+rVV10": -3.43, "r²SCAN": -3.41, "PBEsol": -3.83, "LDA": -4.08, "HSE06": -2.79, "methods_agree_on_the_sign": "yes"}, "the polar phase's last filled and first empty levels, in eV": {"HSE06": [0.34, -2.46]}}, "phases": {"polar orthorhombic (Pca2₁)": {"search": "PET-MAD relaxed 467 starts, of which 140 kept this phase, and r²SCAN+rVV10 refined 18.", "r²SCAN+rVV10": {"a_b_c_A": [5.183, 5.0, 5.029], "volume_per_cation_site_A3": 32.58, "by_element": {"Fe": {"coordination": 5.3, "bond_A": 2.021, "bader_charge_e": 1.86}, "Hf": {"coordination": 6.5, "bond_A": 2.118, "bader_charge_e": 2.72}, "O": {"coordination": 3.3, "bond_A": 2.102, "bader_charge_e": -1.34}}, "mean_anion_shifts_from_fluorite_A": {"tetragonal_along_a": 0.327, "polar_along_c": 0.227, "antipolar_along_c": 0.253}, "moment_muB": 30.0, "rms_shift_from_the_pure_phase_A": 0.18}, "r²SCAN": {"a_b_c_A": [5.207, 5.014, 5.045]}, "PBEsol": {"a_b_c_A": [5.189, 5.002, 5.031]}, "LDA": {"a_b_c_A": [5.133, 4.958, 4.984]}, "gap_eV": {"r²SCAN+rVV10": 1.55, "r²SCAN": 1.57, "PBEsol": 0.55, "LDA": 0.29, "HSE06": 3.35}, "lowest_sites_found": [{"what": "anion vacancy", "bonded_sites": ["Fe", "Hf", "Hf", "Hf"], "nearest_dopant_A": 2.1, "nearest_vacancy_A": 5.9}, {"what": "anion vacancy", "bonded_sites": ["Fe", "Fe", "Hf"], "nearest_dopant_A": 2.0, "nearest_vacancy_A": 3.0}, {"what": "anion vacancy", "bonded_sites": ["Fe", "Fe", "Hf"], "nearest_dopant_A": 2.0, "nearest_vacancy_A": 3.0}]}, "monoclinic (P2₁/c)": {"search": "PET-MAD relaxed 211 starts, of which 209 kept this phase, and r²SCAN+rVV10 refined 9.", "r²SCAN+rVV10": {"a_b_c_A": [5.259, 5.092, 5.112], "angles_deg": [90.0, 90.0, 99.5], "volume_per_cation_site_A3": 33.76, "by_element": {"Fe": {"coordination": 5.1, "bond_A": 2.0, "bader_charge_e": 1.86}, "Hf": {"coordination": 6.5, "bond_A": 2.114, "bader_charge_e": 2.71}, "O": {"coordination": 3.3, "bond_A": 2.095, "bader_charge_e": -1.34}}, "moment_muB": 30.0}, "r²SCAN": {"a_b_c_A": [5.282, 5.111, 5.122], "angles_deg": [90.0, 90.0, 99.6]}, "PBEsol": {"a_b_c_A": [5.265, 5.095, 5.118], "angles_deg": [90.0, 90.0, 99.9]}, "LDA": {"a_b_c_A": [5.211, 5.046, 5.076], "angles_deg": [90.0, 90.0, 99.8]}, "gap_eV": {"r²SCAN+rVV10": 1.41, "r²SCAN": 1.43, "PBEsol": 0.39, "LDA": 0.1, "HSE06": 3.29}, "last_filled_and_first_empty_levels'_shifts_from_the_polar_phase_eV": {"HSE06": [0.02, -0.04]}, "lowest_sites_found": [{"what": "anion vacancy", "bonded_sites": ["Fe", "Fe", "Hf"], "nearest_dopant_A": 2.0, "nearest_vacancy_A": 2.8}, {"what": "anion vacancy", "bonded_sites": ["Fe", "Fe", "Hf"], "nearest_dopant_A": 2.1, "nearest_vacancy_A": 2.8}, {"what": "anion vacancy", "bonded_sites": ["Fe", "Hf", "Hf"], "nearest_dopant_A": 2.1, "nearest_vacancy_A": 5.5}]}, "antipolar orthorhombic (Pbca)": {"search": "PET-MAD relaxed 315 starts, of which 223 kept this phase, and r²SCAN+rVV10 refined 16.", "r²SCAN+rVV10": {"a_b_c_A": [5.181, 4.977, 5.035], "volume_per_cation_site_A3": 32.46, "by_element": {"Fe": {"coordination": 5.1, "bond_A": 2.004, "bader_charge_e": 1.85}, "Hf": {"coordination": 6.6, "bond_A": 2.123, "bader_charge_e": 2.72}, "O": {"coordination": 3.3, "bond_A": 2.098, "bader_charge_e": -1.34}}, "moment_muB": 30.0}, "r²SCAN": {"a_b_c_A": [5.194, 4.992, 5.05]}, "PBEsol": {"a_b_c_A": [5.185, 4.975, 5.036]}, "LDA": {"a_b_c_A": [5.14, 4.929, 4.989]}, "gap_eV": {"r²SCAN+rVV10": 1.45, "r²SCAN": 1.48, "PBEsol": 0.42, "LDA": 0.13, "HSE06": 3.38}, "last_filled_and_first_empty_levels'_shifts_from_the_polar_phase_eV": {"HSE06": [0.11, 0.14]}, "lowest_sites_found": [{"what": "anion vacancy", "bonded_sites": ["Fe", "Fe", "Hf"], "nearest_dopant_A": 2.0, "nearest_vacancy_A": 2.8}, {"what": "anion vacancy", "bonded_sites": ["Fe", "Fe", "Hf"], "nearest_dopant_A": 2.0, "nearest_vacancy_A": 2.8}, {"what": "anion vacancy", "bonded_sites": ["Fe", "Fe", "Hf", "Hf"], "nearest_dopant_A": 2.2, "nearest_vacancy_A": 3.7}]}, "tetragonal (P4₂/nmc)": {"search": "PET-MAD relaxed 251 starts, of which 221 kept this phase, and r²SCAN+rVV10 refined 13.", "r²SCAN+rVV10": {"a_b_c_A": [5.112, 5.023, 5.054], "volume_per_cation_site_A3": 32.45, "by_element": {"Fe": {"coordination": 4.8, "bond_A": 1.975, "bader_charge_e": 1.85}, "Hf": {"coordination": 6.7, "bond_A": 2.129, "bader_charge_e": 2.73}, "O": {"coordination": 3.3, "bond_A": 2.102, "bader_charge_e": -1.34}}, "moment_muB": 30.0, "rms_shift_from_the_pure_phase_A": 0.39, "share_of_Hf_and_Zr_with_eight_bonds_of_those_that_vacancies_allow": 0.49}, "r²SCAN": {"a_b_c_A": [5.136, 5.03, 5.073]}, "PBEsol": {"a_b_c_A": [5.113, 5.022, 5.057]}, "LDA": {"a_b_c_A": [5.066, 4.984, 5.011]}, "gap_eV": {"r²SCAN+rVV10": 1.62, "r²SCAN": 1.54, "PBEsol": 0.54, "LDA": 0.24, "HSE06": 3.53}, "last_filled_and_first_empty_levels'_shifts_from_the_polar_phase_eV": {"HSE06": [0.01, 0.19]}, "lowest_sites_found": [{"what": "anion vacancy", "bonded_sites": ["Fe", "Fe", "Fe", "Hf"], "nearest_dopant_A": 2.0, "nearest_vacancy_A": 3.2}, {"what": "anion vacancy", "bonded_sites": ["Fe", "Hf", "Hf", "Hf"], "nearest_dopant_A": 2.4, "nearest_vacancy_A": 5.7}, {"what": "anion vacancy", "bonded_sites": ["Fe", "Hf", "Hf", "Hf"], "nearest_dopant_A": 2.0, "nearest_vacancy_A": 3.2}]}, "non-polar orthorhombic (Pbcn)": {"search": "PET-MAD relaxed 307 starts, of which 230 kept this phase, and r²SCAN+rVV10 refined 8.", "r²SCAN+rVV10": {"a_b_c_A": [5.668, 4.869, 5.178], "volume_per_cation_site_A3": 35.73, "by_element": {"Fe": {"coordination": 4.8, "bond_A": 1.958, "bader_charge_e": 1.84}, "Hf": {"coordination": 5.7, "bond_A": 2.073, "bader_charge_e": 2.73}, "O": {"coordination": 2.9, "bond_A": 2.051, "bader_charge_e": -1.34}}, "moment_muB": 30.0}, "r²SCAN": {"a_b_c_A": [5.709, 4.867, 5.198]}, "PBEsol": {"a_b_c_A": [5.678, 4.872, 5.174]}, "gap_eV": {"r²SCAN+rVV10": 1.73, "r²SCAN": 1.77, "PBEsol": 0.7, "HSE06": 3.63}, "last_filled_and_first_empty_levels'_shifts_from_the_polar_phase_eV": {"HSE06": [-0.04, 0.24]}, "lowest_sites_found": [{"what": "anion vacancy", "bonded_sites": ["Fe", "Fe", "Hf"], "nearest_dopant_A": 2.0, "nearest_vacancy_A": 2.8}, {"what": "anion vacancy", "bonded_sites": ["Fe", "Fe", "Hf"], "nearest_dopant_A": 2.0, "nearest_vacancy_A": 5.3}, {"what": "anion vacancy", "bonded_sites": ["Fe", "Fe", "Hf"], "nearest_dopant_A": 2.0, "nearest_vacancy_A": 2.8}]}}, "r²SCAN+rVV10_structure_of_the_polar_phase": {"cell_A": [[10.366, 0.0, 0.0], [0.0, 10.0, 0.0], [0.0, 0.0, 10.058]], "fractional_positions": {"Fe": "0.0075 0.9831 0.0241; 0.2362 0.5033 0.2614; 0.4825 0.2186 0.2488; 0.5339 0.5306 0.5101; 0.4815 0.7483 0.7382; 0.7429 0.5073 0.2618", "Hf": "0.0113 0.9999 0.5039; 0.9814 0.2409 0.2427; 0.9680 0.2497 0.7425; 0.0247 0.5103 0.9993; 0.0175 0.5084 0.4951; 0.9876 0.7333 0.2463; 0.9838 0.7422 0.7493; 0.2338 0.0103 0.2516; 0.2463 0.9893 0.7597; 0.2776 0.2673 0.0278; 0.2434 0.2336 0.5182; 0.2406 0.5146 0.7388; 0.2655 0.7465 0.9980; 0.2715 0.7364 0.4884; 0.5130 0.0088 0.9968; 0.5130 0.0073 0.5023; 0.4813 0.2480 0.7494; 0.5158 0.5260 0.9787; 0.4875 0.7339 0.2465; 0.7314 0.0084 0.2437; 0.7319 0.0082 0.7486; 0.7660 0.2431 0.9971; 0.7563 0.2443 0.4868; 0.7340 0.5154 0.7465; 0.7663 0.7382 0.0039; 0.7661 0.7442 0.4938", "O": "0.1359 0.1447 0.1172; 0.1045 0.1447 0.3835; 0.1302 0.1433 0.6606; 0.0930 0.3969 0.1669; 0.1921 0.4041 0.4260; 0.0731 0.4058 0.6673; 0.1869 0.4020 0.9129; 0.1398 0.6435 0.1240; 0.1190 0.6407 0.3727; 0.1355 0.6461 0.6205; 0.1209 0.6460 0.8723; 0.0651 0.9115 0.1914; 0.1868 0.9158 0.4331; 0.0725 0.9070 0.6796; 0.1672 0.9244 0.9343; 0.3844 0.1031 0.1315; 0.3609 0.1353 0.3825; 0.3802 0.1034 0.6308; 0.3403 0.1319 0.8811; 0.3683 0.3598 0.1889; 0.3262 0.3485 0.6617; 0.4383 0.3510 0.9271; 0.3949 0.6231 0.1038; 0.3679 0.6036 0.3582; 0.3888 0.6057 0.6094; 0.3692 0.6158 0.8612; 0.3160 0.8466 0.1735; 0.4306 0.8485 0.4137; 0.3219 0.8359 0.6648; 0.4108 0.8671 0.9018; 0.6298 0.1528 0.1239; 0.6066 0.1415 0.3702; 0.6307 0.1496 0.6221; 0.6093 0.1438 0.8729; 0.6495 0.4024 0.4070; 0.5692 0.4140 0.6755; 0.6836 0.4118 0.9244; 0.6379 0.6073 0.1285; 0.6222 0.6543 0.3756; 0.6389 0.6491 0.6232; 0.6180 0.6597 0.8696; 0.5698 0.9008 0.1644; 0.6845 0.9159 0.4277; 0.5680 0.9080 0.6748; 0.6834 0.9131 0.9312; 0.8821 0.1034 0.1183; 0.8592 0.1084 0.3673; 0.8782 0.1095 0.6157; 0.8662 0.1136 0.8655; 0.8141 0.3468 0.1768; 0.9269 0.3445 0.4204; 0.8165 0.3483 0.6650; 0.9384 0.3400 0.9255; 0.8932 0.6055 0.1197; 0.8672 0.6022 0.3710; 0.8865 0.6070 0.6214; 0.8687 0.6050 0.8731; 0.8152 0.8351 0.1830; 0.9367 0.8360 0.4280; 0.8214 0.8446 0.6760; 0.9299 0.8382 0.9333"}}, "notes_on_the_results": {"doubts": ["The cell that is listed as tetragonal is so only on average. It has distorted with the cell's own period, and only 49% of the Hf and Zr that could have eight bonds keep them. An undistorted tetragonal phase would lie higher.", "In LDA, the Pbcn phase relaxed to a structure nearer to the polar phase. It ended 0.24 Å rms from the pure polar phase, with 1 atom over 0.7 Å from its sites, and 21% of the way to the Pbcn phase."]}, "run_times": ["one phase's search with PET-MAD, and its r²SCAN+rVV10 relaxations in our DFT code, 20 runs (93 atoms): 1,293 to 7,682 s each on 8 vCPUs (AMD EPYC).", "tighter r²SCAN+rVV10 relaxations of the phases in our DFT code, 15 runs (93 atoms): 150 to 921 s each on 8 vCPUs (AMD EPYC, Intel Xeon).", "r²SCAN+rVV10 single points in our DFT code, with a search for lower electronic states and Bader charges (93 atoms): 1,858 s on 16 vCPUs (AMD EPYC).", "the phases, bands and saddle relaxed again in r²SCAN, in our DFT code, with steps from PET-MAD (93 atoms): 6,607 s on 8 vCPUs (AMD EPYC).", "tighter r²SCAN relaxations of the phases in our DFT code (93 atoms): 1,327 s on 8 vCPUs (Intel Xeon).", "r²SCAN single points in our DFT code, with a search for lower electronic states (93 atoms): 1,099 s on 16 vCPUs (AMD EPYC).", "the phases, bands and saddle relaxed again in PBEsol, in our DFT code, with steps from PET-MAD (93 atoms): 3,489 s on 8 vCPUs (AMD EPYC).", "tighter PBEsol relaxations of the phases in our DFT code (93 atoms): 502 s on 8 vCPUs (Intel Xeon).", "PBEsol single points in our DFT code, with a search for lower electronic states (93 atoms): 670 s on 16 vCPUs (AMD EPYC).", "the phases, bands and saddle relaxed again in LDA, in our DFT code, with steps from PET-MAD (93 atoms): 3,718 s on 8 vCPUs (AMD EPYC).", "tighter LDA relaxations of the phases in our DFT code (93 atoms): 1,156 s on 8 vCPUs (Intel Xeon).", "LDA single points in our DFT code, with a search for lower electronic states (93 atoms): 525 s on 16 vCPUs (AMD EPYC).", "HSE06 single points in our DFT code, with a search for lower electronic states (93 atoms): 177 s on one H200.", "r²SCAN+rVV10 single points in our DFT code, with a search for lower electronic states, 2 runs (93 atoms): 553 to 583 s each on 16 vCPUs (AMD EPYC)."]}